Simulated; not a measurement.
{"formula": "SrB2O4", "space_group": "Pbcn", "property": "point defect", "of": {"defect": "O vacancy", "site": ["O", "8d", 0.091, 0.2364, 0.5944]}, "method": {"name": "r²SCAN supercell at one k-point, searched from several starting structures in PBEsol, corrected for its size, and set against HSE06's band edges", "program": "VASP 6.6.1, with our DFT code for the band edges and the permittivity, and pydefect 0.10.1 for the correction", "known_error": "Seven anion vacancies' levels were 0.6 eV from measured ones on average; formation energies were 0.5 eV off for Schottky and Frenkel pairs, nearly all in halides, and a like calculation of neutral oxygen vacancies was 0.8 eV off."}, "notes": ["Charges from +2 to −2 were calculated, in a supercell of 112 atoms whose images lie 10.9 Å apart. There, at one mean-value k-point, away from Γ, VASP relaxed twelve defect structures with PBEsol, and then, with r²SCAN, the best at each charge that the defect held. A relaxation stops, often at its first step in the second functional, once it is predicted to gain under 4 meV more in the first or 8 meV in the second, and that gain is counted. One that runs out of steps may have up to 50 meV left. The size correction (after Kumagai and Oba) uses a static permittivity of 5.4 to 7.4 by axis. Of two sites it is on the one that is lowest at a charge of +2, by 1.33 eV in PBEsol. Its other charges were started only there, and on another site its levels may differ.", "The remaining notes are on the crystal's structure and ground state.", "A real form can lie above another if it is made at high pressure or temperature. DFT can also misrank two forms, as r²SCAN puts rutile above anatase, and hcp Co above bcc.", "The gap in r²SCAN is typically 20 to 30% too narrow, by our tests."], "caution": "Some of these results are doubtful; see the notes after them.", "values": {"host_band_gap_eV": 6.83, "stable_charges": [2, 0, -1], "transition_levels": [{"charges": "+2/0", "above_valence_band_eV": 3.54, "below_conduction_band_eV": 3.29}, {"charges": "0/-1", "above_valence_band_eV": 6.57, "below_conduction_band_eV": 0.26}], "formation_energy_with_fermi_level_at_valence_band_top_eV": {"+2": -4.85, "+1": -1.18, "0": 2.23, "-1": 8.8, "-2": 16.4}, "formation_energy_with_fermi_level_in_mid_gap_eV": 1.98, "growth_for_these_energies": {"favours_the_defect": "most", "chemical_potentials_from_elements_at_0_K_eV": {"O": -4.39}, "in_equilibrium_with": ["solid SrB₆ from the Materials Project", "solid Sr₃(BO₃)₂ from the Materials Project"]}, "opposite_growth": {"chemical_potentials_from_elements_at_0_K_eV": {"O": -1.1}, "in_equilibrium_with": ["O₂ gas at 1000 K and 1 bar"], "adds_to_formation_energy_eV": 3.29}, "unpaired_electrons": {"+2": 0, "0": 0, "-1": 1}, "capture_of_a_carrier": {"charge_before": 1, "captures": "electron", "zero_phonon_line_eV": 3.42, "relaxation_energy_eV": 1.41, "mean_phonon_energy_meV": 96, "huang_rhys_factor": 14.7, "classical_barrier_to_nonradiative_capture_eV": 0.71, "emission_peak_if_radiative_eV": 2.01, "emission_width_at_300_K_eV": 0.89}}, "structure": {"cell": {"a": 12.033, "b": 4.343, "c": 6.583}, "sites": [["Sr", "4c", 0, 0.2382, 0.25], ["B", "8d", 0.1943, 0.3305, 0.6262], ["O", "8d", 0.091, 0.2364, 0.5944], ["O", "8d", 0.2112, 0.3503, 0.1471]], "relaxed_in": "r²SCAN", "starting_structure": "a measured one from the Crystallography Open Database"}, "ground_state": {"method": "r²SCAN", "program": "our DFT code", "energy_above_hull_meV_per_atom": 7, "magnetic_order": "none"}, "notes_on_the_results": {"notes": ["Aligned by the mean electrostatic potential, HSE06's valence-band top lies 0.86 eV below r²SCAN's, and its conduction-band bottom 0.35 eV above r²SCAN's, whose gap is 5.62 eV with the supercell's settings. Unless it is said below, a deep level stays put while those edges move, so its depth changes by that edge's shift.", "The level (+2/0) takes more than one electron at once (negative U), and there the charge +1 lies 0.13 eV higher.", "At a charge of +2, one B atom nearby moves 1.0 Å away from the site, and then has 3 O at 1.30 to 1.44 Å. At a charge of 0, its nearest B (at first 1.33 Å away) moves about 0.15 Å inwards. At a charge of −1, with one unpaired electron and 58% of the atoms' spin on one B, its nearest B (at first 1.33 Å away) moves about 0.25 Å inwards.", "At a charge of −2 it or the atoms near it can rearrange, but the best such structure that was found misses being stable by 0.76 eV where it comes nearest: its nearest B (at first 1.33 Å away) moves about 0.05 Å inwards.", "At a charge of +1 the defect can capture an electron from the conduction-band bottom, which frees 3.42 eV. The atoms then move, by 3.2 amu^½ Å in mass-weighted distance, and give 1.41 eV to phonons, so the emission peaks at 2.01 eV. Of that relaxation, 0.39 eV is the correction for the cell's size, mostly for the ions' polarisation beyond it. The motion and its forces are only those within the cell. By the forces that set off that motion, the phonons' mean energy is 96 meV, and so the Huang–Rhys factor is 15. That makes the band 0.87 eV wide at half its height in the cold, and 0.89 eV at 300 K. The two states' parabolas cross 0.71 eV up, which is the classical barrier to capture without light. Any error in HSE06's gap passes into these energies. This capture is at the level (+1/0), 3.41 eV above the valence-band top and 3.42 eV below the conduction-band bottom. That isn't among the levels above, since the state at a charge of +1 misses being stable by 0.13 eV where it comes nearest. In that state, with one unpaired electron and 65% of the atoms' spin on one B, its nearest B (at first 1.33 Å away) moves about 0.1 Å outwards. Stiff modes rule the phonons' mean energy, so the Huang–Rhys factor is a lower bound. The electron is taken from its band's edge, though by this method it first traps itself in this crystal, by 0.53 eV, which would lower the zero-phonon line by as much. In our tests in GaN, this method's emission peaks were 0.15 to 0.9 eV too low.", "O₂ is taken as no richer than at 1000 K and 1 bar, and all else is at 0 K. With the Fermi level less than 2.43 eV above the valence-band top its energy is below zero, so it would form until it had pushed the Fermi level back.", "The level (0/−1) lies inside r²SCAN's own conduction band, and would leave the gap if it moved with that edge to HSE06's. By this method, the last electron at a charge of −1 is bound hardly more deeply, if at all, than one that traps itself in the perfect crystal, which gains 0.53 eV with its self-interaction avoided. So it may belong or pass to the host, and that charge may not be stable. Only the nearest neighbours are listed, so longer bonds may be left out. HSE06 often makes so wide a gap too narrow, by a few tenths of an eV or, in the widest, by over 2 eV, so levels may lie further from one edge or both than is given, and one just inside the true gap may be missed. The edges' error also passes into the formation energies of charged states, and of those with a shallow or localised carrier.", "The remaining notes are on the crystal's structure and ground state.", "The crystal lies 7 meV per atom above another structure of this formula, one built by analogy with a form of SrB₂S₄, in space group P2_1/c."]}, "run_times": {"this_property": ["Our DFT code, r²SCAN single point (28 atoms, 24 k-points): 12 s on 4 vCPUs (Intel Xeon 6975P-C).", "Our DFT code, HSE06 single point with band energies (28 atoms, 30 k-points, bands at 1 k-point): 88 s on 16 vCPUs (AMD EPYC).", "Our DFT code, r²SCAN single point with band energies (28 atoms, 64 k-points, bands at 4 k-points): 18 s on 4 vCPUs (AMD EPYC).", "Our DFT code, r²SCAN DFPT Γ-point phonons, permittivity and Born charges with their ground state (28 atoms, 24 k-points, further k-points of its own for the field's response): 5 s on one H100 GPU.", "pydefect, finite-size charge corrections, 15 runs: 2 to 4 s each on 4 vCPUs, summing to 40 s.", "Its runs, timed or not, include those on the perfect crystal, and any on an element, but not those behind its hull of competing phases."]}}